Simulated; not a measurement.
{"what": "The passage of one W atom through monolayer 1T-HfSe₂ with no defect.", "series": ["Metals through monolayer 1T-HfSe₂ with no defect (the metal changes)", "W through openings in monolayer 1T-HfSe₂ (the opening changes)", "W through sheets with no defect (the sheet changes)"], "method": "Plane-wave PAW DFT in our DFT code, with a smooth cutoff about 450 eV, Gaussian smearing of 0.01 eV, a dipole correction and a search for lower electronic states at each minimum and top. Structures, and every value that names no other method, are from r²SCAN+rVV10 on Γ alone, at its own lattice constant. The values of HSE06+rVV10, rev-vdW-DF2, RPBE are single points at those structures, and not their own minima or saddles. HSE06's rVV10 has our DFT code's own fitted damping. RPBE has no dispersion. Each value under energies includes the change that r²SCAN+rVV10 gave on a Γ-centred 3×3 k-mesh. The periodic cell is neutral, with one guest, and the sheet free-standing, with no substrate, metal film or field. Energies are static, with no zero-point or thermal terms, and with collinear spin and no spin–orbit coupling.", "search": "The learned potential PET-MAD-S 1.6 proposed the structures: it dropped the atom on up to ten spots of each face (or of one, where they're alike) and put it at 16 random places in the sheet, all within 2.5 Å of the cell's middle, and relaxed 6 ways through, of which 3 had their minima relaxed in DFT. The minima and tops given here were then relaxed in r²SCAN+rVV10, with every atom free and the cell fixed, the tops by a climbing elastic band. The atom was also dropped on any of the usual sites that those lacked in r²SCAN+rVV10 itself. The path is the lowest over all those hops, which may be joined through copies by symmetry. Hops that looked far lower than the highest weren't climbed. No path was tried on which the atom stays behind in place of one of the sheet's, so a lower route may exist. The landings and the path were chosen on the coarser k-mesh. In choosing the deepest minimum, one more within 0.15 eV of the lowest was also compared on the finer one.", "lab_check": "The barriers are unchecked, as we found no measured one for a metal's passage through a known opening. Against related measurements, mostly on supported sheets or bulk crystals, r²SCAN+rVV10 missed two of our marks. Taking a top under the free atom's energy plus 0.3 eV as passable, it gave 4 of 5 reported outcomes (3 of them inferred with DFT's help), but not the only one that was blocked, Au at bilayer silica. For K on graphene it gave a binding 46% (0.46 eV) stronger, and a height just over 7% lower, than those on graphite, against marks of 25% and 7%. It met our marks on 6 bond lengths in graphene's holes (1.2% off on average; 4 are EXAFS fits of N-doped carbon powders) and on adatoms' sites and magnetism (5 of 6 right, but not Co's site).", "known_errors": "The search can miss a lower path or minimum. A second one, with other random starts and twice the effort, moved 5 of 58 random cases' barriers by over 0.1 eV: one down by 0.4 eV (53%), and four up by 8 to 14%. Another learned potential led DFT to a barrier over 0.1 eV lower in 2 of 27 (by 4 to 5%), and to such a deeper minimum in 1 of 28 (by 7% of its binding). Cells about twice as large moved 10 barriers by 0.05 eV on average (1.5% of their mean, but 45% of the smallest), and their binding energies by up to 7%, though the cases that depend most on the k-mesh weren't among them. In 4 cases VASP, on the same structures, differed by up to 0.02 eV in the barrier (at most 8%) and up to 0.13 eV in the binding energy (29% of that one).", "definitions": "A minimum counts if the guest has pulled none of the sheet's atoms from its place, or else only where no other was found. A landing is the lowest such one that an atom dropped from that side relaxed into, which can lie within the sheet, or at which the proposed paths stopped at over 2.1 Å from the middle on that side, if the way from there has the same top. A barrier is the path's top over that landing, so it leaves out the energy to get away again afterwards. The binding energy is the free atom's and the empty sheet's, less that of the deepest minimum that counts, which needn't lie on the path. A height is over the sheet's middle plane, as that lies about the atom. The solid metal is bcc W.", "doubts": ["Some of these results are doubtful; see the notes after them."], "empty_sheet": {"cell": "Hf16Se32", "unstrained_lattice_constant_A": 3.755, "faces_are_alike": true, "widest_straight_channel_radius_to_the_nuclei_A": 1.24, "cell_moment_muB": {"r²SCAN+rVV10": 0.0, "HSE06+rVV10": 0.0, "rev-vdW-DF2": 0.0, "RPBE": 0.0}, "highest_filled_and_lowest_empty_level_from_the_upper_vacuum_eV": {"r²SCAN+rVV10": [-5.88, -4.96], "HSE06+rVV10": [-6.13, -4.84]}}, "free_atom_moment_muB": {"r²SCAN+rVV10": 6.0, "HSE06+rVV10": 6.0, "rev-vdW-DF2": 6.0, "RPBE": 6.0}, "energies": {"barrier_from_above_eV": {"r²SCAN+rVV10": 1.67, "HSE06+rVV10": 1.74, "rev-vdW-DF2": 1.36, "RPBE": 1.36}, "binding_energy_eV": {"r²SCAN+rVV10": 4.02, "HSE06+rVV10": 4.05, "rev-vdW-DF2": 4.92, "RPBE": 3.84}, "top_over_the_free_atom_eV": {"r²SCAN+rVV10": -2.35, "HSE06+rVV10": -2.31, "rev-vdW-DF2": -3.56, "RPBE": -2.47}, "deepest_minimum_over_the_solid_metal_eV": {"r²SCAN+rVV10": 4.34}, "top_over_the_solid_metal_eV": {"r²SCAN+rVV10": 6.01}}, "agreement": {"barrier_from_above": "The 4 functionals span 0.38 eV (23% of r²SCAN+rVV10's value), and agree on the sign.", "binding_energy": "The 4 functionals span 1.08 eV (27% of r²SCAN+rVV10's value), and agree on the sign.", "top_over_the_free_atom": "The 4 functionals span 1.25 eV (53% of r²SCAN+rVV10's value), and agree on the sign."}, "rates": {"about": "log₁₀ of the passages a second of an atom at the upper landing, by Arrhenius's law with an assumed, and not calculated, attempt frequency of 10¹³ per second. It leaves out getting away on the far side, and the atom's leaving by easier ways.", "at_100_C": {"r²SCAN+rVV10": -9.6, "HSE06+rVV10": -10.5, "rev-vdW-DF2": -5.4, "RPBE": -5.4, "spread_in_decades": 5.1}, "at_400_C": {"r²SCAN+rVV10": 0.5, "HSE06+rVV10": 0.0, "rev-vdW-DF2": 2.8, "RPBE": 2.8, "spread_in_decades": 2.8}}, "landing_from_above": {"height_A": 2.14, "nearest_neighbours_A": {"Se": [2.42, 2.42, 2.42], "Hf": [2.89, 2.89, 2.89]}, "guest_hirshfeld_moment_muB": 0.0, "guest_bader_charge_e": 0.44, "largest_move_of_a_sheet_atom_A": 0.25, "cell_moment_muB": {"r²SCAN+rVV10": 0.0, "HSE06+rVV10": 0.0, "rev-vdW-DF2": 0.0, "RPBE": 0.0}, "highest_filled_and_lowest_empty_level_from_the_upper_vacuum_eV": {"r²SCAN+rVV10": [-5.51, -4.56], "HSE06+rVV10": [-5.74, -4.42]}}, "top_of_the_path": {"height_A": 0.31, "nearest_neighbours_A": {"Se": [2.47, 2.51, 2.55, 2.92], "Hf": [2.56, 2.68, 2.97, 3.15]}, "guest_hirshfeld_moment_muB": 0.0, "guest_bader_charge_e": 0.29, "sheet_bonds_opened": ["Hf–Se from 2.67 to 4.15 Å", "Hf–Se from 2.67 to 4.36 Å", "Hf–Se from 2.67 to 3.35 Å"], "largest_move_of_a_sheet_atom_A": 1.29, "cell_moment_muB": {"r²SCAN+rVV10": 0.0, "HSE06+rVV10": 0.0, "rev-vdW-DF2": 0.0, "RPBE": 0.0}, "highest_filled_and_lowest_empty_level_from_the_upper_vacuum_eV": {"r²SCAN+rVV10": [-5.44, -4.87], "HSE06+rVV10": [-5.65, -4.75]}, "energy_of_bending_the_sheet_alone_eV": 4.59}, "path": {"about": "From above to below, in r²SCAN+rVV10, without the finer mesh. Energies count from the landing from above, and the images' include the smearing's entropy.", "steps": [{"minimum_eV": 0.0, "height_A": 2.14, "nearest_neighbours_A": {"Se": [2.42, 2.42, 2.42], "Hf": [2.89, 2.89, 2.89]}}, {"hop": "climbed", "top_eV": 0.56, "images_height_A": [2.14, 2.06, 1.87, 1.54, 1.19, 1.09], "images_eV": [0.0, 0.36, 0.41, 0.56, 0.16, 0.01], "images_cell_moment_muB": [0, 0, 0, 0, 0, 0]}, {"minimum_eV": 0.01, "height_A": 1.09, "nearest_neighbours_A": {"Se": [2.32, 2.62, 2.62, 2.74], "Hf": [2.76, 2.76, 3.21, 3.3]}}, {"hop": "a copy of another by symmetry", "top_eV": 0.4, "images_height_A": [1.09, 1.1, 1.11, 1.12, 1.1], "images_eV": [0.01, 0.14, 0.4, 0.16, 0.1], "images_cell_moment_muB": [0, 0, 0, 0, 0]}, {"minimum_eV": 0.1, "height_A": 1.1, "nearest_neighbours_A": {"Se": [2.5, 2.51, 2.62, 2.71, 2.86], "Hf": [2.66, 2.96, 2.97]}}, {"hop": "a copy of another by symmetry", "top_eV": 1.52, "images_height_A": [1.1, 1.07, 0.73, 0.31, 0.0], "images_eV": [0.1, 0.51, 1.31, 1.52, 1.45], "images_cell_moment_muB": [0, 0, 0, 0, 0]}, {"minimum_eV": 1.45, "height_A": -0.0, "nearest_neighbours_A": {"Se": [2.48, 2.48, 2.68, 2.68], "Hf": [2.6, 2.6, 3.02, 3.04]}}, {"hop": "climbed", "top_eV": 1.52, "images_height_A": [-0.0, -0.31, -0.73, -1.07, -1.1], "images_eV": [1.45, 1.52, 1.31, 0.51, 0.1], "images_cell_moment_muB": [0, 0, 0, 0, 0]}, {"minimum_eV": 0.1, "height_A": -1.1, "nearest_neighbours_A": {"Se": [2.5, 2.51, 2.62, 2.71, 2.86], "Hf": [2.66, 2.96, 2.97]}}, {"hop": "climbed", "top_eV": 0.4, "images_height_A": [-1.1, -1.12, -1.11, -1.1, -1.09], "images_eV": [0.1, 0.16, 0.4, 0.14, 0.01], "images_cell_moment_muB": [0, 0, 0, 0, 0]}, {"minimum_eV": 0.01, "height_A": -1.09, "nearest_neighbours_A": {"Se": [2.32, 2.62, 2.62, 2.74], "Hf": [2.76, 2.76, 3.21, 3.3]}}, {"hop": "climbed", "top_eV": 0.87, "images_height_A": [-1.09, -1.17, -1.22, -1.58, -2.14], "images_eV": [0.01, 0.29, 0.53, 1.1, 0.0], "images_cell_moment_muB": [0, 0, 0, 0, 0]}, {"minimum_eV": 0.0, "height_A": -2.14, "nearest_neighbours_A": {"Se": [2.42, 2.42, 2.42], "Hf": [2.89, 2.89, 2.89]}}], "higher_paths_tops_eV": [1.84, 1.92, 1.92]}, "structures": {"about": "Cartesian positions in Å, from r²SCAN+rVV10, of the guest and of 24 of the sheet's atoms about its way.", "cell": [[15.019, 0.0, 0.0], [-7.51, 13.007, 0.0], [0.0, 0.0, 17.0]], "empty": ["Hf -0.94 1.63 0.00", "Se 0.94 0.54 1.56", "Se -0.94 -0.54 -1.55", "Se -0.94 3.79 1.56", "Se -2.82 2.71 -1.56", "Hf 0.94 -1.63 0.00", "Se 2.82 -2.71 1.55", "Se 0.94 -3.79 -1.56", "Hf 2.81 1.63 0.00", "Se 4.69 0.54 1.56", "Se 2.82 -0.54 -1.56", "Hf 0.94 4.88 0.00", "Se 2.82 3.79 1.55", "Se 0.94 2.71 -1.56", "Hf 4.69 -1.62 0.00", "Se 4.69 2.71 -1.56", "Se -4.69 -2.71 1.56", "Hf -4.69 1.62 0.00", "Se -2.82 0.54 1.56", "Se -4.69 -0.54 -1.56", "Hf -0.94 -4.88 0.00", "Hf -2.82 -1.62 0.00", "Se -0.94 -2.71 1.56", "Se -2.82 -3.79 -1.55"], "landing_from_above": ["W -0.94 -0.54 2.11", "Hf -0.94 1.50 0.06", "Se 1.12 0.65 1.69", "Se -0.94 -0.54 -1.68", "Se -0.94 3.76 1.57", "Se -2.78 2.69 -1.53", "Hf 0.83 -1.56 0.06", "Se 2.78 -2.69 1.57", "Se 0.94 -3.75 -1.53", "Hf 2.87 1.65 -0.13", "Se 4.70 0.57 1.53", "Se 2.78 -0.57 -1.53", "Hf 0.93 4.86 0.01", "Se 2.84 3.78 1.53", "Se 0.90 2.70 -1.53", "Hf 4.68 -1.63 0.01", "Se 4.71 2.72 -1.63", "Se -4.66 -2.69 1.57", "Hf -4.75 1.65 -0.13", "Se -3.00 0.65 1.69", "Se -4.66 -0.57 -1.53", "Hf -0.94 -4.94 -0.13", "Hf -2.70 -1.56 0.06", "Se -0.94 -2.92 1.69", "Se -2.82 -3.75 -1.53"], "top_of_the_path": ["W 0.00 -0.29 0.27", "Hf -1.26 1.96 0.98", "Se 0.96 0.91 2.20", "Se -0.87 -0.88 -2.01", "Se -1.04 4.27 2.03", "Se -2.77 2.65 -1.10", "Hf 1.47 -1.84 -1.15", "Se 2.71 -2.62 1.01", "Se 0.93 -4.23 -2.04", "Hf 2.68 1.36 0.11", "Se 4.67 0.32 1.53", "Se 3.28 -0.32 -2.01", "Hf 0.92 4.86 0.22", "Se 2.82 3.72 1.63", "Se 0.51 2.28 -1.03", "Hf 4.88 -1.65 -0.24", "Se 4.58 2.68 -1.42", "Se -4.60 -2.71 1.46", "Hf -4.81 1.69 0.27", "Se -3.10 0.39 1.90", "Se -4.69 -0.35 -1.52", "Hf -0.93 -4.88 -0.19", "Hf -2.72 -1.42 -0.14", "Se -0.74 -2.51 1.28", "Se -2.82 -3.74 -1.64"]}, "notes_on_the_results": {"doubts": ["The finer k-mesh moved r²SCAN+rVV10's binding energy from 4.56 to 4.02 eV, so it probably depends on the cell's size too."]}, "run_times": ["relaxation with r²SCAN+rVV10 in our DFT code (3 atoms): 8 s on 8 vCPUs (AMD EPYC).", "starting structures, relaxed by the learned potential PET-MAD-S 1.6 (48 atoms): 27 s on 4 vCPUs (AMD EPYC).", "r²SCAN+rVV10 relaxations in our DFT code, with searches for lower electronic states, 21 runs (48 to 49 atoms): 54 to 480 s each on 16 vCPUs (AMD EPYC, Intel Xeon).", "a search for resting places and paths, by the learned potential PET-MAD-S 1.6 (49 atoms): 982 s on 8 vCPUs (AMD EPYC).", "r²SCAN+rVV10 climbing elastic band in our DFT code, with a search for lower electronic states at its top, 14 runs (49 atoms): 383 to 4,098 s each on 16 vCPUs (AMD EPYC).", "single points in our DFT code, with searches for lower electronic states, by r²SCAN+rVV10, rev-vdW-DF2, RPBE, 5 runs (1 to 49 atoms): 36 to 1,023 s each on 16 vCPUs (AMD EPYC, Intel Xeon 6975P-C).", "HSE06+rVV10 single point in our DFT code, started from r²SCAN+rVV10's, with searches for lower electronic states, 4 runs (1 to 49 atoms): 16 to 37 s each on one H200.", "single points in our DFT code, with searches for lower electronic states, by r²SCAN+rVV10 (48 atoms): 65 s on 16 vCPUs (AMD EPYC).", "r²SCAN+rVV10 relaxation of the solid metal in our DFT code (1 atoms): 9 s on 8 vCPUs (AMD EPYC)."]}